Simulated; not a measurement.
{"material": "amorphous Sn₀.₈Dy₀.₂O₁.₉ on GaN", "family": "amorphous insulators on GaN and silicon carbide", "design": {"channel": "GaN", "host": "Sn", "guest": "Dy", "share": 0.2, "nitrogen": 0}, "what": "one periodic stack of amorphous Sn₀.₈Dy₀.₂O₁.₉ and GaN(0001), with two interfaces", "formula": "Dy8Ga120Sn32H18N120O85", "method": "Quenched from the melt with the learned potential PET-MAD, and partly relaxed in r²SCAN (our DFT code) with the channel's inner planes held. The barriers use this stack's line-up, HSE06 edges for the channel, and dielectric-dependent PBE0 edges for the vibrating glass. The channel is two mirrored halves, whose backs are capped with hydrogen and face each other across a gap.", "check_against_measurements": {"summary": "Barriers for holes were compared with 18 photoemission values from three groups, mostly of simple oxides on GaN. A change of insulator within one group's values was 0.63 eV off, against 1.03 eV for predicting no change, but among the metal oxides alone it was hardly better than predicting no change. Barriers for electrons failed the same check (1.6 eV off, no better than no change), and oxynitrides, the interface's own dipole and the other properties are unchecked.", "properties": {"barrier for holes": {"bar": "missed, with an error in a change of 0.63 eV, where 0.5 was allowed and predicting no change gives 1.03", "least_change_taken_as_resolved": "0.65 eV"}}, "failed": {"barrier for electrons": "an error in a change of 1.63 eV, against a bar of 0.50 and 1.60 for predicting no change"}}, "known_limit": "Against 12 measured cases on GaN and SiC, ten of this method's conduction edges were within about 0.8 eV, as often high as low. MgO's was about 3 eV too low, and that of an oxide of Al and Ti 1.5 eV too high. So a change in the barrier for electrons between insulators was no better than predicting none. Where our DFT code holds a lanthanide's 4f shell in the core, it uses pslibrary's PAW files with an added f projector. That projector was set by agreement with VASP, so a repeat in VASP isn't wholly independent.", "caveats": ["The learned potential treated Dy as Y. DFT has Dy with its 4f shell in the core, so the edges leave out any 4f levels.", "By our own rule, a cell is partly crystallised if its cations' strongest Bragg peak is over half a perfect crystal's. Glassy ones have 0.15 to 0.4 of it, and some lie between.", "The hybrid's gaps of these glasses can miss those of real films by about 2 eV either way. Silica's is 9.9 eV against a measured 8.9 (Afanas'ev and Stesmans, 2000), and MgO's barriers on GaN are 2.3 eV for holes and 0.1 for electrons, against a measured 1.2 and 2.8 (Supardan and colleagues, 2019)."], "quench_ps": 13.8, "partly_crystallised": false, "strongest_bragg_peak_of_the_cations": 0.256, "barriers_ev": {"electrons": -0.483, "holes": 0.802}, "r2scan_gap_at_one_k_point_ev": 1.998, "largest_force_left_ev_angstrom": 0.072, "structure_from_learned_potential": {"lattice_angstrom": [[9.567, 5.524, 0.0], [-9.567, 5.524, 0.0], [0.0, 0.0, 46.608]], "sites_fractional": [["Ga", 0.9983, 0.4964, 0.5996], ["Ga", 0.1666, 0.8311, 0.603], ["Ga", 0.0019, 0.9948, 0.5993], ["Ga", 0.1636, 0.3246, 0.5997], ["Ga", 0.3303, 0.6601, 0.6034], ["Ga", 0.3305, 0.1645, 0.6033], ["Ga", 0.506, 0.5005, 0.6036], ["Ga", 0.6639, 0.8309, 0.6014], ["Ga", 0.4985, 0.9935, 0.6034], ["Ga", 0.6673, 0.3291, 0.6021], ["Ga", 0.8356, 0.665, 0.6015], ["Ga", 0.8353, 0.1581, 0.6014], ["N", 0.1676, 0.6643, 0.5882], ["N", 0.3336, 0.9984, 0.5895], ["N", 0.1694, 0.164, 0.5863], ["N", 0.3354, 0.4959, 0.5896], ["N", 0.4949, 0.8268, 0.5883], ["N", 0.5002, 0.3313, 0.5891], ["N", 0.6692, 0.6653, 0.5884], ["N", 0.8319, 0.9919, 0.5869], ["N", 0.6666, 0.1609, 0.589], ["N", 0.8313, 0.4968, 0.588], ["N", 0.001, 0.8262, 0.5871], ["N", 0.9973, 0.3294, 0.5871], ["Ga", 0.1677, 0.6672, 0.5465], ["Ga", 0.3332, 0.9998, 0.5473], ["Ga", 0.1678, 0.1667, 0.5455], ["Ga", 0.3346, 0.5002, 0.547], ["Ga", 0.499, 0.8326, 0.5466], ["Ga", 0.4994, 0.3328, 0.5471], ["Ga", 0.667, 0.6663, 0.5466], ["Ga", 0.8328, 0.9988, 0.5458], ["Ga", 0.6663, 0.1655, 0.5469], ["Ga", 0.8326, 0.4996, 0.5461], ["Ga", 0.0004, 0.8322, 0.546], ["Ga", 0.9991, 0.3325, 0.5457], ["N", 0.0, 0.5, 0.5325], ["N", 0.1667, 0.8333, 0.5325], ["N", 0.0, 0.0, 0.5325], ["N", 0.1667, 0.3333, 0.5325], ["N", 0.3333, 0.6667, 0.5325], ["N", 0.3333, 0.1667, 0.5325], ["N", 0.5, 0.5, 0.5325], ["N", 0.6667, 0.8333, 0.5325], ["N", 0.5, 0.0, 0.5325], ["N", 0.6667, 0.3333, 0.5325], ["N", 0.8333, 0.6667, 0.5325], ["N", 0.8333, 0.1667, 0.5325], ["Ga", 0.0, 0.5, 0.4905], ["Ga", 0.1667, 0.8333, 0.4905], ["Ga", 0.0, 0.0, 0.4905], ["Ga", 0.1667, 0.3333, 0.4905], ["Ga", 0.3333, 0.6667, 0.4905], ["Ga", 0.3333, 0.1667, 0.4905], ["Ga", 0.5, 0.5, 0.4905], ["Ga", 0.6667, 0.8333, 0.4905], ["Ga", 0.5, 0.0, 0.4905], ["Ga", 0.6667, 0.3333, 0.4905], ["Ga", 0.8333, 0.6667, 0.4905], ["Ga", 0.8333, 0.1667, 0.4905], ["N", 0.1667, 0.6667, 0.4768], ["N", 0.3333, 1.0, 0.4768], ["N", 0.1667, 0.1667, 0.4768], ["N", 0.3333, 0.5, 0.4768], ["N", 0.5, 0.8333, 0.4768], ["N", 0.5, 0.3333, 0.4768], ["N", 0.6667, 0.6667, 0.4768], ["N", 0.8333, 1.0, 0.4768], ["N", 0.6667, 0.1667, 0.4768], ["N", 0.8333, 0.5, 0.4768], ["N", 0.0, 0.8333, 0.4768], ["N", 1.0, 0.3333, 0.4768], ["Ga", 0.1667, 0.6667, 0.4348], ["Ga", 0.3333, 1.0, 0.4348], ["Ga", 0.1667, 0.1667, 0.4348], ["Ga", 0.3333, 0.5, 0.4348], ["Ga", 0.5, 0.8333, 0.4348], ["Ga", 0.5, 0.3333, 0.4348], ["Ga", 0.6667, 0.6667, 0.4348], ["Ga", 0.8333, 1.0, 0.4348], ["Ga", 0.6667, 0.1667, 0.4348], ["Ga", 0.8333, 0.5, 0.4348], ["Ga", 0.0, 0.8333, 0.4348], ["Ga", 1.0, 0.3333, 0.4348], ["N", 0.0, 0.5, 0.4211], ["N", 0.1667, 0.8333, 0.4211], ["N", 0.0, 0.0, 0.4211], ["N", 0.1667, 0.3333, 0.4211], ["N", 0.3333, 0.6667, 0.4211], ["N", 0.3333, 0.1667, 0.4211], ["N", 0.5, 0.5, 0.4211], ["N", 0.6667, 0.8333, 0.4211], ["N", 0.5, 0.0, 0.4211], ["N", 0.6667, 0.3333, 0.4211], ["N", 0.8333, 0.6667, 0.4211], ["N", 0.8333, 0.1667, 0.4211], ["Ga", 0.0, 0.5, 0.3791], ["Ga", 0.1667, 0.8333, 0.3791], ["Ga", 0.0, 0.0, 0.3791], ["Ga", 0.1667, 0.3333, 0.3791], ["Ga", 0.3333, 0.6667, 0.3791], ["Ga", 0.3333, 0.1667, 0.3791], ["Ga", 0.5, 0.5, 0.3791], ["Ga", 0.6667, 0.8333, 0.3791], ["Ga", 0.5, 0.0, 0.3791], ["Ga", 0.6667, 0.3333, 0.3791], ["Ga", 0.8333, 0.6667, 0.3791], ["Ga", 0.8333, 0.1667, 0.3791], ["N", 0.1667, 0.6667, 0.3654], ["N", 0.3333, 1.0, 0.3654], ["N", 0.1667, 0.1667, 0.3654], ["N", 0.3333, 0.5, 0.3654], ["N", 0.5, 0.8333, 0.3654], ["N", 0.5, 0.3333, 0.3654], ["N", 0.6667, 0.6667, 0.3654], ["N", 0.8333, 1.0, 0.3654], ["N", 0.6667, 0.1667, 0.3654], ["N", 0.8333, 0.5, 0.3654], ["N", 0.0, 0.8333, 0.3654], ["N", 1.0, 0.3333, 0.3654], ["H", 0.3333, 1.0, 0.3435], ["H", 0.1667, 0.1667, 0.3435], ["H", 0.3333, 0.5, 0.3435], ["H", 0.5, 0.8333, 0.3435], ["H", 0.6667, 0.6667, 0.3435], ["H", 0.6667, 0.1667, 0.3435], ["H", 0.8333, 0.5, 0.3435], ["H", 0.0, 0.8333, 0.3435], ["H", 1.0, 0.3333, 0.3435], ["Ga", 0.9967, 0.4977, 0.999], ["Ga", 0.1633, 0.8361, 0.9986], ["Ga", 0.9944, 0.9974, 0.997], ["Ga", 0.1651, 0.3325, 0.0012], ["Ga", 0.3277, 0.6603, 0.9969], ["Ga", 0.3334, 0.1663, 0.0014], ["Ga", 0.4973, 0.4983, 0.0011], ["Ga", 0.6683, 0.8339, 0.0077], ["Ga", 0.5001, 0.0014, 0.9995], ["Ga", 0.6648, 0.3327, 0.0005], ["Ga", 0.835, 0.6641, 0.0015], ["Ga", 0.83, 0.1657, 0.9996], ["N", 0.165, 0.6674, 0.012], ["N", 0.3323, 0.9985, 0.0139], ["N", 0.1624, 0.1625, 0.013], ["N", 0.3322, 0.5002, 0.0143], ["N", 0.4966, 0.8294, 0.0125], ["N", 0.4991, 0.3334, 0.0148], ["N", 0.6659, 0.6652, 0.0143], ["N", 0.8325, 0.002, 0.0149], ["N", 0.6643, 0.1655, 0.0141], ["N", 0.833, 0.4963, 0.015], ["N", 0.9977, 0.8352, 0.0137], ["N", 0.998, 0.332, 0.0137], ["Ga", 0.1662, 0.6669, 0.0545], ["Ga", 0.3328, 0.9995, 0.0555], ["Ga", 0.1655, 0.1656, 0.0552], ["Ga", 0.3331, 0.5005, 0.0557], ["Ga", 0.4973, 0.8325, 0.0558], ["Ga", 0.5002, 0.3329, 0.056], ["Ga", 0.6666, 0.6648, 0.0567], ["Ga", 0.8359, 0.0026, 0.0565], ["Ga", 0.6665, 0.1665, 0.0555], ["Ga", 0.8336, 0.4989, 0.056], ["Ga", 0.0003, 0.8343, 0.0552], ["Ga", 0.9996, 0.3338, 0.0554], ["N", 0.0, 0.5, 0.0695], ["N", 0.1667, 0.8333, 0.0695], ["N", 0.0, 0.0, 0.0695], ["N", 0.1667, 0.3333, 0.0695], ["N", 0.3333, 0.6667, 0.0695], ["N", 0.3333, 0.1667, 0.0695], ["N", 0.5, 0.5, 0.0695], ["N", 0.6667, 0.8333, 0.0695], ["N", 0.5, 0.0, 0.0695], ["N", 0.6667, 0.3333, 0.0695], ["N", 0.8333, 0.6667, 0.0695], ["N", 0.8333, 0.1667, 0.0695], ["Ga", 0.0, 0.5, 0.1114], ["Ga", 0.1667, 0.8333, 0.1114], ["Ga", 0.0, 0.0, 0.1114], ["Ga", 0.1667, 0.3333, 0.1114], ["Ga", 0.3333, 0.6667, 0.1114], ["Ga", 0.3333, 0.1667, 0.1114], ["Ga", 0.5, 0.5, 0.1114], ["Ga", 0.6667, 0.8333, 0.1114], ["Ga", 0.5, 0.0, 0.1114], ["Ga", 0.6667, 0.3333, 0.1114], ["Ga", 0.8333, 0.6667, 0.1114], ["Ga", 0.8333, 0.1667, 0.1114], ["N", 0.1667, 0.6667, 0.1252], ["N", 0.3333, 1.0, 0.1252], ["N", 0.1667, 0.1667, 0.1252], ["N", 0.3333, 0.5, 0.1252], ["N", 0.5, 0.8333, 0.1252], ["N", 0.5, 0.3333, 0.1252], ["N", 0.6667, 0.6667, 0.1252], ["N", 0.8333, 1.0, 0.1252], ["N", 0.6667, 0.1667, 0.1252], ["N", 0.8333, 0.5, 0.1252], ["N", 0.0, 0.8333, 0.1252], ["N", 1.0, 0.3333, 0.1252], ["Ga", 0.1667, 0.6667, 0.1672], ["Ga", 0.3333, 1.0, 0.1672], ["Ga", 0.1667, 0.1667, 0.1672], ["Ga", 0.3333, 0.5, 0.1672], ["Ga", 0.5, 0.8333, 0.1672], ["Ga", 0.5, 0.3333, 0.1672], ["Ga", 0.6667, 0.6667, 0.1672], ["Ga", 0.8333, 1.0, 0.1672], ["Ga", 0.6667, 0.1667, 0.1672], ["Ga", 0.8333, 0.5, 0.1672], ["Ga", 0.0, 0.8333, 0.1672], ["Ga", 1.0, 0.3333, 0.1672], ["N", 0.0, 0.5, 0.1809], ["N", 0.1667, 0.8333, 0.1809], ["N", 0.0, 0.0, 0.1809], ["N", 0.1667, 0.3333, 0.1809], ["N", 0.3333, 0.6667, 0.1809], ["N", 0.3333, 0.1667, 0.1809], ["N", 0.5, 0.5, 0.1809], ["N", 0.6667, 0.8333, 0.1809], ["N", 0.5, 0.0, 0.1809], ["N", 0.6667, 0.3333, 0.1809], ["N", 0.8333, 0.6667, 0.1809], ["N", 0.8333, 0.1667, 0.1809], ["Ga", 0.0, 0.5, 0.2229], ["Ga", 0.1667, 0.8333, 0.2229], ["Ga", 0.0, 0.0, 0.2229], ["Ga", 0.1667, 0.3333, 0.2229], ["Ga", 0.3333, 0.6667, 0.2229], ["Ga", 0.3333, 0.1667, 0.2229], ["Ga", 0.5, 0.5, 0.2229], ["Ga", 0.6667, 0.8333, 0.2229], ["Ga", 0.5, 0.0, 0.2229], ["Ga", 0.6667, 0.3333, 0.2229], ["Ga", 0.8333, 0.6667, 0.2229], ["Ga", 0.8333, 0.1667, 0.2229], ["N", 0.1667, 0.6667, 0.2366], ["N", 0.3333, 1.0, 0.2366], ["N", 0.1667, 0.1667, 0.2366], ["N", 0.3333, 0.5, 0.2366], ["N", 0.5, 0.8333, 0.2366], ["N", 0.5, 0.3333, 0.2366], ["N", 0.6667, 0.6667, 0.2366], ["N", 0.8333, 1.0, 0.2366], ["N", 0.6667, 0.1667, 0.2366], ["N", 0.8333, 0.5, 0.2366], ["N", 0.0, 0.8333, 0.2366], ["N", 1.0, 0.3333, 0.2366], ["H", 0.3333, 1.0, 0.2585], ["H", 0.1667, 0.1667, 0.2585], ["H", 0.3333, 0.5, 0.2585], ["H", 0.5, 0.8333, 0.2585], ["H", 0.6667, 0.6667, 0.2585], ["H", 0.6667, 0.1667, 0.2585], ["H", 0.8333, 0.5, 0.2585], ["H", 0.0, 0.8333, 0.2585], ["H", 1.0, 0.3333, 0.2585], ["Sn", 0.5105, 0.3261, 0.6631], ["O", 0.0899, 0.3357, 0.7522], ["O", 0.3023, 0.5978, 0.7339], ["O", 0.1436, 0.03, 0.8436], ["Sn", 0.4713, 0.813, 0.6678], ["O", 0.1101, 0.3842, 0.8087], ["O", 0.3155, 0.6697, 0.7944], ["O", 0.6692, 0.3394, 0.9612], ["O", 0.774, 0.64, 0.7823], ["O", 0.4668, 0.8856, 0.8799], ["O", 0.8008, 0.4603, 0.9137], ["Dy", 0.2696, 0.004, 0.6807], ["O", 0.6799, 0.2029, 0.851], ["O", 0.4479, 0.1928, 0.8378], ["Sn", 0.2548, 0.7683, 0.8833], ["O", 0.3165, 0.8289, 0.9234], ["Dy", 0.5454, 0.2119, 0.7325], ["O", 0.3399, 0.1789, 0.643], ["Sn", 0.0065, 0.6673, 0.6639], ["O", 0.3252, 0.6402, 0.9578], ["O", 0.124, 0.2996, 0.6381], ["O", 0.2365, 0.3968, 0.688], ["O", 0.4283, 0.4356, 0.8092], ["Dy", 0.7515, 0.7857, 0.8761], ["O", 0.2119, 0.1914, 0.7853], ["Sn", 0.9319, 0.0878, 0.9277], ["O", 0.1003, 0.0717, 0.6933], ["O", 0.6327, 0.9623, 0.6928], ["O", 0.0051, 0.6041, 0.807], ["O", 0.4902, 0.9902, 0.9605], ["Sn", 0.6763, 0.9462, 0.7344], ["O", 0.8428, 0.9012, 0.6798], ["Sn", 0.6839, 0.9081, 0.812], ["O", 0.0663, 0.5512, 0.6912], ["Sn", 0.6422, 0.5588, 0.8187], ["Sn", 0.0564, 0.8207, 0.8264], ["O", 0.1789, 0.3438, 0.9619], ["O", 0.5869, 0.8329, 0.7725], ["O", 0.1165, 0.8478, 0.8922], ["Sn", 0.1546, 0.0504, 0.8864], ["O", 0.6994, 0.4295, 0.7488], ["O", 0.5487, 0.509, 0.6434], ["O", 0.5422, 0.9818, 0.8106], ["Sn", 0.6721, 0.5136, 0.937], ["O", 0.4585, 0.1454, 0.7784], ["O", 0.5303, 0.6847, 0.6897], ["Sn", 0.5952, 0.1926, 0.8114], ["O", 0.7422, 0.969, 0.8528], ["O", 0.5837, 0.504, 0.8606], ["O", 0.8316, 0.1198, 0.6397], ["Sn", 0.8484, 0.4853, 0.7796], ["O", 0.7796, 0.6429, 0.7006], ["Dy", 0.9856, 0.6929, 0.9265], ["O", 0.1092, 0.5945, 0.9054], ["O", 0.2777, 0.5866, 0.8586], ["Sn", 0.2985, 0.227, 0.8242], ["O", 0.8794, 0.0363, 0.8005], ["Sn", 0.6946, 0.6071, 0.7414], ["Sn", 0.4171, 0.8701, 0.7766], ["Sn", 0.3996, 0.5095, 0.71], ["O", 0.7511, 0.2698, 0.7111], ["O", 0.4997, 0.3872, 0.913], ["O", 0.9495, 0.9824, 0.8928], ["O", 0.5309, 0.683, 0.895], ["Sn", 0.3379, 0.0056, 0.9396], ["O", 0.5368, 0.0045, 0.7446], ["Sn", 0.6592, 0.0508, 0.8779], ["O", 0.0008, 0.5036, 0.6397], ["O", 0.8554, 0.1238, 0.7428], ["O", 0.501, 0.4009, 0.7014], ["O", 0.1545, 0.8664, 0.9598], ["Sn", 0.2255, 0.0291, 0.7643], ["O", 0.2884, 0.2973, 0.8636], ["Sn", 0.1484, 0.4804, 0.9341], ["O", 0.6686, 0.3219, 0.6417], ["Sn", 0.9415, 0.3271, 0.724], ["O", 0.833, 0.6394, 0.9636], ["O", 0.3483, 0.1748, 0.9615], ["O", 0.8437, 0.6671, 0.6427], ["O", 0.3138, 0.0884, 0.7266], ["O", 0.7221, 0.9723, 0.9126], ["O", 0.3535, 0.1018, 0.9014], ["Dy", 0.5581, 0.2877, 0.8788], ["O", 0.2467, 0.8276, 0.7538], ["Dy", 0.5014, 0.8107, 0.927], ["O", 0.6961, 0.4096, 0.8122], ["O", 0.7609, 0.8188, 0.7348], ["Dy", 0.2994, 0.4728, 0.7758], ["O", 0.3206, 0.8164, 0.6921], ["O", 0.4903, 0.5291, 0.7484], ["O", 0.9701, 0.2894, 0.9172], ["Sn", 0.9891, 0.108, 0.6627], ["O", 0.4994, 0.1608, 0.685], ["O", 0.3121, 0.6378, 0.6439], ["Sn", 0.9554, 0.2191, 0.7835], ["O", 0.8169, 0.1581, 0.9606], ["O", 0.6176, 0.7211, 0.8283], ["Dy", 0.6986, 0.1634, 0.6694], ["Sn", 0.3286, 0.3257, 0.9379], ["O", 0.8653, 0.7335, 0.8403], ["O", 0.9632, 0.2673, 0.6838], ["Sn", 0.1841, 0.6851, 0.7235], ["Sn", 0.7001, 0.7021, 0.6666], ["O", 0.6223, 0.7933, 0.6399], ["O", 0.0675, 0.794, 0.6993], ["O", 0.5034, 0.9769, 0.6428], ["O", 0.2905, 0.4538, 0.912], ["O", 0.7845, 0.6864, 0.9128], ["Sn", 0.1345, 0.4544, 0.6622], ["O", 0.0274, 0.9131, 0.7525], ["O", 0.5019, 0.4913, 0.9616], ["O", 0.2127, 0.925, 0.8001], ["O", 0.0348, 0.9985, 0.6366], ["O", 0.1629, 0.8243, 0.6426], ["Sn", 0.1627, 0.5781, 0.8237], ["Sn", 0.4005, 0.5075, 0.874], ["O", 0.805, 0.2786, 0.7866], ["O", 0.9934, 0.4844, 0.9588], ["O", 0.1797, 0.7503, 0.8442], ["O", 0.6443, 0.1764, 0.9078], ["Sn", 0.8015, 0.302, 0.9354], ["Sn", 0.9552, 0.8922, 0.7136], ["O", 0.155, 0.1623, 0.9211], ["O", 0.9928, 0.5186, 0.7455], ["O", 0.936, 0.9757, 0.9603]]}, "structure_after_r2scan": {"lattice_angstrom": [[9.567, 5.524, 0.0], [-9.567, 5.524, 0.0], [0.0, 0.0, 46.608]], "sites_fractional": [["Ga", 0.9999, 0.4992, 0.5997], ["Ga", 0.169, 0.8343, 0.6027], ["Ga", 0.0033, 0.9973, 0.5995], ["Ga", 0.1651, 0.3273, 0.5998], ["Ga", 0.3319, 0.6633, 0.6034], ["Ga", 0.332, 0.1676, 0.6033], ["Ga", 0.5075, 0.5035, 0.6033], ["Ga", 0.665, 0.8337, 0.6012], ["Ga", 0.5003, 0.9972, 0.6033], ["Ga", 0.6686, 0.332, 0.602], ["Ga", 0.8368, 0.6675, 0.6017], ["Ga", 0.8363, 0.161, 0.6013], ["N", 0.1692, 0.667, 0.5882], ["N", 0.3355, 0.0018, 0.5895], ["N", 0.1706, 0.1667, 0.5865], ["N", 0.3368, 0.4988, 0.5897], ["N", 0.4961, 0.8298, 0.5883], ["N", 0.5017, 0.3343, 0.5891], ["N", 0.6708, 0.6681, 0.5885], ["N", 0.8334, 0.9948, 0.587], ["N", 0.6681, 0.1641, 0.5889], ["N", 0.833, 0.4998, 0.5881], ["N", 0.0023, 0.8288, 0.5873], ["N", 0.999, 0.3321, 0.5872], ["Ga", 0.1679, 0.6676, 0.5465], ["Ga", 0.3337, 0.0006, 0.5472], ["Ga", 0.168, 0.1669, 0.5456], ["Ga", 0.3345, 0.5005, 0.547], ["Ga", 0.499, 0.833, 0.5466], ["Ga", 0.4997, 0.3334, 0.547], ["Ga", 0.6674, 0.6669, 0.5465], ["Ga", 0.8332, 0.9992, 0.5458], ["Ga", 0.6666, 0.166, 0.5468], ["Ga", 0.8329, 0.5001, 0.5462], ["Ga", 0.0004, 0.8324, 0.546], ["Ga", 0.9994, 0.3329, 0.5458], ["N", 0.0, 0.5, 0.5325], ["N", 0.1667, 0.8333, 0.5325], ["N", 0.0, 0.0, 0.5325], ["N", 0.1667, 0.3333, 0.5325], ["N", 0.3333, 0.6667, 0.5325], ["N", 0.3333, 0.1667, 0.5325], ["N", 0.5, 0.5, 0.5325], ["N", 0.6667, 0.8333, 0.5325], ["N", 0.5, 0.0, 0.5325], ["N", 0.6667, 0.3333, 0.5325], ["N", 0.8333, 0.6667, 0.5325], ["N", 0.8333, 0.1667, 0.5325], ["Ga", 0.0, 0.5, 0.4905], ["Ga", 0.1667, 0.8333, 0.4905], ["Ga", 0.0, 0.0, 0.4905], ["Ga", 0.1667, 0.3333, 0.4905], ["Ga", 0.3333, 0.6667, 0.4905], ["Ga", 0.3333, 0.1667, 0.4905], ["Ga", 0.5, 0.5, 0.4905], ["Ga", 0.6667, 0.8333, 0.4905], ["Ga", 0.5, 0.0, 0.4905], ["Ga", 0.6667, 0.3333, 0.4905], ["Ga", 0.8333, 0.6667, 0.4905], ["Ga", 0.8333, 0.1667, 0.4905], ["N", 0.1667, 0.6667, 0.4768], ["N", 0.3333, 1.0, 0.4768], ["N", 0.1667, 0.1667, 0.4768], ["N", 0.3333, 0.5, 0.4768], ["N", 0.5, 0.8333, 0.4768], ["N", 0.5, 0.3333, 0.4768], ["N", 0.6667, 0.6667, 0.4768], ["N", 0.8333, 1.0, 0.4768], ["N", 0.6667, 0.1667, 0.4768], ["N", 0.8333, 0.5, 0.4768], ["N", 0.0, 0.8333, 0.4768], ["N", 1.0, 0.3333, 0.4768], ["Ga", 0.1667, 0.6667, 0.4348], ["Ga", 0.3333, 1.0, 0.4348], ["Ga", 0.1667, 0.1667, 0.4348], ["Ga", 0.3333, 0.5, 0.4348], ["Ga", 0.5, 0.8333, 0.4348], ["Ga", 0.5, 0.3333, 0.4348], ["Ga", 0.6667, 0.6667, 0.4348], ["Ga", 0.8333, 1.0, 0.4348], ["Ga", 0.6667, 0.1667, 0.4348], ["Ga", 0.8333, 0.5, 0.4348], ["Ga", 0.0, 0.8333, 0.4348], ["Ga", 1.0, 0.3333, 0.4348], ["N", 0.0, 0.5, 0.4211], ["N", 0.1667, 0.8333, 0.4211], ["N", 0.0, 0.0, 0.4211], ["N", 0.1667, 0.3333, 0.4211], ["N", 0.3333, 0.6667, 0.4211], ["N", 0.3333, 0.1667, 0.4211], ["N", 0.5, 0.5, 0.4211], ["N", 0.6667, 0.8333, 0.4211], ["N", 0.5, 0.0, 0.4211], ["N", 0.6667, 0.3333, 0.4211], ["N", 0.8333, 0.6667, 0.4211], ["N", 0.8333, 0.1667, 0.4211], ["Ga", 0.0, 0.5, 0.3791], ["Ga", 0.1667, 0.8333, 0.3791], ["Ga", 0.0, 0.0, 0.3791], ["Ga", 0.1667, 0.3333, 0.3791], ["Ga", 0.3333, 0.6667, 0.3791], ["Ga", 0.3333, 0.1667, 0.3791], ["Ga", 0.5, 0.5, 0.3791], ["Ga", 0.6667, 0.8333, 0.3791], ["Ga", 0.5, 0.0, 0.3791], ["Ga", 0.6667, 0.3333, 0.3791], ["Ga", 0.8333, 0.6667, 0.3791], ["Ga", 0.8333, 0.1667, 0.3791], ["N", 0.1667, 0.6667, 0.3654], ["N", 0.3333, 1.0, 0.3654], ["N", 0.1667, 0.1667, 0.3654], ["N", 0.3333, 0.5, 0.3654], ["N", 0.5, 0.8333, 0.3654], ["N", 0.5, 0.3333, 0.3654], ["N", 0.6667, 0.6667, 0.3654], ["N", 0.8333, 1.0, 0.3654], ["N", 0.6667, 0.1667, 0.3654], ["N", 0.8333, 0.5, 0.3654], ["N", 0.0, 0.8333, 0.3654], ["N", 1.0, 0.3333, 0.3654], ["H", 0.3333, 1.0, 0.3435], ["H", 0.1667, 0.1667, 0.3435], ["H", 0.3333, 0.5, 0.3435], ["H", 0.5, 0.8333, 0.3435], ["H", 0.6667, 0.6667, 0.3435], ["H", 0.6667, 0.1667, 0.3435], ["H", 0.8333, 0.5, 0.3435], ["H", 0.0, 0.8333, 0.3435], ["H", 1.0, 0.3333, 0.3435], ["Ga", 0.9972, 0.5006, 0.9991], ["Ga", 0.1639, 0.8394, 0.9985], ["Ga", 0.9948, 0.0004, 0.997], ["Ga", 0.1655, 0.3355, 0.0011], ["Ga", 0.3284, 0.6633, 0.9969], ["Ga", 0.3337, 0.1695, 0.0012], ["Ga", 0.498, 0.5011, 0.0012], ["Ga", 0.6689, 0.8363, 0.0076], ["Ga", 0.5002, 0.0045, 0.9994], ["Ga", 0.6654, 0.3354, 0.0003], ["Ga", 0.8357, 0.6667, 0.0016], ["Ga", 0.8306, 0.1685, 0.9995], ["N", 0.1655, 0.6704, 0.0119], ["N", 0.3327, 0.0017, 0.0137], ["N", 0.1631, 0.1657, 0.0129], ["N", 0.3329, 0.503, 0.0143], ["N", 0.4972, 0.8324, 0.0123], ["N", 0.4998, 0.3358, 0.0147], ["N", 0.6667, 0.6676, 0.0144], ["N", 0.8331, 0.0048, 0.0147], ["N", 0.6651, 0.1683, 0.014], ["N", 0.8336, 0.4988, 0.0149], ["N", 0.9985, 0.8381, 0.0137], ["N", 0.9986, 0.3348, 0.0136], ["Ga", 0.1662, 0.6672, 0.0544], ["Ga", 0.3328, 0.9999, 0.0554], ["Ga", 0.1658, 0.1661, 0.0551], ["Ga", 0.3331, 0.5007, 0.0556], ["Ga", 0.4971, 0.8329, 0.0557], ["Ga", 0.5003, 0.3333, 0.056], ["Ga", 0.6668, 0.6651, 0.0567], ["Ga", 0.8359, 0.0029, 0.0564], ["Ga", 0.6667, 0.1672, 0.0554], ["Ga", 0.8338, 0.4991, 0.0559], ["Ga", 0.0006, 0.8349, 0.0552], ["Ga", 0.9997, 0.334, 0.0554], ["N", 0.0, 0.5, 0.0695], ["N", 0.1667, 0.8333, 0.0695], ["N", 0.0, 0.0, 0.0695], ["N", 0.1667, 0.3333, 0.0695], ["N", 0.3333, 0.6667, 0.0695], ["N", 0.3333, 0.1667, 0.0695], ["N", 0.5, 0.5, 0.0695], ["N", 0.6667, 0.8333, 0.0695], ["N", 0.5, 0.0, 0.0695], ["N", 0.6667, 0.3333, 0.0695], ["N", 0.8333, 0.6667, 0.0695], ["N", 0.8333, 0.1667, 0.0695], ["Ga", 0.0, 0.5, 0.1114], ["Ga", 0.1667, 0.8333, 0.1114], ["Ga", 0.0, 0.0, 0.1114], ["Ga", 0.1667, 0.3333, 0.1114], ["Ga", 0.3333, 0.6667, 0.1114], ["Ga", 0.3333, 0.1667, 0.1114], ["Ga", 0.5, 0.5, 0.1114], ["Ga", 0.6667, 0.8333, 0.1114], ["Ga", 0.5, 0.0, 0.1114], ["Ga", 0.6667, 0.3333, 0.1114], ["Ga", 0.8333, 0.6667, 0.1114], ["Ga", 0.8333, 0.1667, 0.1114], ["N", 0.1667, 0.6667, 0.1252], ["N", 0.3333, 1.0, 0.1252], ["N", 0.1667, 0.1667, 0.1252], ["N", 0.3333, 0.5, 0.1252], ["N", 0.5, 0.8333, 0.1252], ["N", 0.5, 0.3333, 0.1252], ["N", 0.6667, 0.6667, 0.1252], ["N", 0.8333, 1.0, 0.1252], ["N", 0.6667, 0.1667, 0.1252], ["N", 0.8333, 0.5, 0.1252], ["N", 0.0, 0.8333, 0.1252], ["N", 1.0, 0.3333, 0.1252], ["Ga", 0.1667, 0.6667, 0.1672], ["Ga", 0.3333, 1.0, 0.1672], ["Ga", 0.1667, 0.1667, 0.1672], ["Ga", 0.3333, 0.5, 0.1672], ["Ga", 0.5, 0.8333, 0.1672], ["Ga", 0.5, 0.3333, 0.1672], ["Ga", 0.6667, 0.6667, 0.1672], ["Ga", 0.8333, 1.0, 0.1672], ["Ga", 0.6667, 0.1667, 0.1672], ["Ga", 0.8333, 0.5, 0.1672], ["Ga", 0.0, 0.8333, 0.1672], ["Ga", 1.0, 0.3333, 0.1672], ["N", 0.0, 0.5, 0.1809], ["N", 0.1667, 0.8333, 0.1809], ["N", 0.0, 0.0, 0.1809], ["N", 0.1667, 0.3333, 0.1809], ["N", 0.3333, 0.6667, 0.1809], ["N", 0.3333, 0.1667, 0.1809], ["N", 0.5, 0.5, 0.1809], ["N", 0.6667, 0.8333, 0.1809], ["N", 0.5, 0.0, 0.1809], ["N", 0.6667, 0.3333, 0.1809], ["N", 0.8333, 0.6667, 0.1809], ["N", 0.8333, 0.1667, 0.1809], ["Ga", 0.0, 0.5, 0.2229], ["Ga", 0.1667, 0.8333, 0.2229], ["Ga", 0.0, 0.0, 0.2229], ["Ga", 0.1667, 0.3333, 0.2229], ["Ga", 0.3333, 0.6667, 0.2229], ["Ga", 0.3333, 0.1667, 0.2229], ["Ga", 0.5, 0.5, 0.2229], ["Ga", 0.6667, 0.8333, 0.2229], ["Ga", 0.5, 0.0, 0.2229], ["Ga", 0.6667, 0.3333, 0.2229], ["Ga", 0.8333, 0.6667, 0.2229], ["Ga", 0.8333, 0.1667, 0.2229], ["N", 0.1667, 0.6667, 0.2366], ["N", 0.3333, 1.0, 0.2366], ["N", 0.1667, 0.1667, 0.2366], ["N", 0.3333, 0.5, 0.2366], ["N", 0.5, 0.8333, 0.2366], ["N", 0.5, 0.3333, 0.2366], ["N", 0.6667, 0.6667, 0.2366], ["N", 0.8333, 1.0, 0.2366], ["N", 0.6667, 0.1667, 0.2366], ["N", 0.8333, 0.5, 0.2366], ["N", 0.0, 0.8333, 0.2366], ["N", 1.0, 0.3333, 0.2366], ["H", 0.3333, 1.0, 0.2585], ["H", 0.1667, 0.1667, 0.2585], ["H", 0.3333, 0.5, 0.2585], ["H", 0.5, 0.8333, 0.2585], ["H", 0.6667, 0.6667, 0.2585], ["H", 0.6667, 0.1667, 0.2585], ["H", 0.8333, 0.5, 0.2585], ["H", 0.0, 0.8333, 0.2585], ["H", 1.0, 0.3333, 0.2585], ["Sn", 0.5138, 0.3342, 0.6628], ["O", 0.0951, 0.3514, 0.7519], ["O", 0.3099, 0.6134, 0.7338], ["O", 0.147, 0.0429, 0.8438], ["Sn", 0.4756, 0.8228, 0.6678], ["O", 0.1134, 0.4015, 0.8086], ["O", 0.319, 0.6855, 0.7945], ["O", 0.671, 0.3459, 0.961], ["O", 0.7788, 0.6579, 0.783], ["O", 0.4693, 0.8981, 0.88], ["O", 0.803, 0.469, 0.9136], ["Dy", 0.2733, 0.0144, 0.6807], ["O", 0.6812, 0.2142, 0.8509], ["O", 0.4507, 0.2078, 0.8377], ["Sn", 0.257, 0.7765, 0.8832], ["O", 0.3192, 0.8378, 0.9231], ["Dy", 0.5508, 0.231, 0.7323], ["O", 0.3431, 0.1851, 0.643], ["Sn", 0.0133, 0.6754, 0.6637], ["O", 0.3262, 0.6489, 0.9576], ["O", 0.1299, 0.3067, 0.6385], ["O", 0.2397, 0.4064, 0.689], ["O", 0.4328, 0.449, 0.8083], ["Dy", 0.7528, 0.7967, 0.8764], ["O", 0.2094, 0.204, 0.7855], ["Sn", 0.9342, 0.098, 0.9276], ["O", 0.1017, 0.079, 0.6934], ["O", 0.6346, 0.9734, 0.6933], ["O", 0.0104, 0.6219, 0.8066], ["O", 0.4914, 0.9996, 0.9604], ["Sn", 0.6808, 0.9631, 0.7348], ["O", 0.8437, 0.9105, 0.6794], ["Sn", 0.6862, 0.9225, 0.812], ["O", 0.0717, 0.5594, 0.6914], ["Sn", 0.6454, 0.5731, 0.819], ["Sn", 0.0592, 0.8349, 0.826], ["O", 0.1805, 0.3514, 0.9617], ["O", 0.589, 0.8464, 0.7725], ["O", 0.1188, 0.8569, 0.8926], ["Sn", 0.1543, 0.0565, 0.8867], ["O", 0.7062, 0.4486, 0.7488], ["O", 0.5527, 0.5164, 0.6433], ["O", 0.5451, 0.9975, 0.8102], ["Sn", 0.6741, 0.5213, 0.937], ["O", 0.4638, 0.1666, 0.7784], ["O", 0.5341, 0.694, 0.6895], ["Sn", 0.5991, 0.209, 0.8113], ["O", 0.7448, 0.982, 0.8527], ["O", 0.5861, 0.5181, 0.8607], ["O", 0.8349, 0.128, 0.6398], ["Sn", 0.8534, 0.5012, 0.7797], ["O", 0.7872, 0.6623, 0.7019], ["Dy", 0.987, 0.7009, 0.9264], ["O", 0.1111, 0.6031, 0.9053], ["O", 0.2809, 0.603, 0.8586], ["Sn", 0.3019, 0.2421, 0.8239], ["O", 0.8801, 0.052, 0.7999], ["Sn", 0.6997, 0.6261, 0.7425], ["Sn", 0.4214, 0.8857, 0.7764], ["Sn", 0.4049, 0.5208, 0.7101], ["O", 0.7566, 0.2877, 0.7106], ["O", 0.5012, 0.3965, 0.9129], ["O", 0.9503, 0.9899, 0.893], ["O", 0.5326, 0.6945, 0.8952], ["Sn", 0.3384, 0.0131, 0.9394], ["O", 0.5431, 0.0236, 0.7451], ["Sn", 0.6611, 0.0623, 0.8778], ["O", 0.0051, 0.5104, 0.6398], ["O", 0.8588, 0.1412, 0.7429], ["O", 0.5081, 0.4143, 0.7009], ["O", 0.1561, 0.8728, 0.9597], ["Sn", 0.2265, 0.0446, 0.7639], ["O", 0.2899, 0.3147, 0.8626], ["Sn", 0.1507, 0.4895, 0.934], ["O", 0.6711, 0.3282, 0.6416], ["Sn", 0.9463, 0.3431, 0.7237], ["O", 0.8346, 0.6461, 0.9636], ["O", 0.3477, 0.181, 0.9613], ["O", 0.8474, 0.6729, 0.6434], ["O", 0.3179, 0.1032, 0.7266], ["O", 0.7247, 0.9824, 0.9123], ["O", 0.3551, 0.1118, 0.9012], ["Dy", 0.56, 0.298, 0.879], ["O", 0.252, 0.8412, 0.7535], ["Dy", 0.5054, 0.8237, 0.9272], ["O", 0.7021, 0.426, 0.8124], ["O", 0.7645, 0.8359, 0.7353], ["Dy", 0.3037, 0.4898, 0.7756], ["O", 0.3249, 0.8272, 0.692], ["O", 0.4944, 0.5408, 0.7485], ["O", 0.9725, 0.2988, 0.9169], ["Sn", 0.9912, 0.1155, 0.6627], ["O", 0.5029, 0.1711, 0.6853], ["O", 0.3152, 0.6445, 0.6441], ["Sn", 0.961, 0.2359, 0.7833], ["O", 0.82, 0.1665, 0.9604], ["O", 0.6199, 0.7352, 0.8282], ["Dy", 0.7035, 0.1738, 0.6696], ["Sn", 0.3303, 0.3342, 0.9378], ["O", 0.8685, 0.7469, 0.8404], ["O", 0.9662, 0.2765, 0.6838], ["Sn", 0.1883, 0.6975, 0.7235], ["Sn", 0.7035, 0.7106, 0.6665], ["O", 0.6259, 0.8014, 0.6399], ["O", 0.0718, 0.8019, 0.6989], ["O", 0.5076, 0.986, 0.6428], ["O", 0.2924, 0.4629, 0.9119], ["O", 0.7861, 0.6942, 0.9128], ["Sn", 0.1392, 0.4615, 0.6623], ["O", 0.0298, 0.9222, 0.7518], ["O", 0.5032, 0.4972, 0.9618], ["O", 0.215, 0.9406, 0.7996], ["O", 0.0364, 0.0046, 0.6369], ["O", 0.1675, 0.8312, 0.6424], ["Sn", 0.1666, 0.5945, 0.8235], ["Sn", 0.4024, 0.5206, 0.874], ["O", 0.811, 0.2958, 0.7866], ["O", 0.9945, 0.4906, 0.9587], ["O", 0.183, 0.7662, 0.8441], ["O", 0.6473, 0.1874, 0.9076], ["Sn", 0.8046, 0.3113, 0.9353], ["Sn", 0.9552, 0.8976, 0.7129], ["O", 0.1565, 0.1725, 0.9205], ["O", 0.9973, 0.5342, 0.7454], ["O", 0.9385, 0.9852, 0.9601]]}, "definitions": "The barrier for holes is the channel's valence edge less the insulator's, and that for electrons is the insulator's conduction edge less the channel's. By our own rule, the glass's valence edge passes over one filled level for every 20 anions, which in oxides usually puts it 0.2 to 0.7 eV under the highest, and with nitrogen can put it further. Its conduction edge passes over up to as many empty levels that are spread over fewer than ten atoms.", "run_times": ["r²SCAN and HSE06 on the channel's crystal in our DFT code (4 atoms): 11 s on 16 vCPUs (Intel Xeon).", "melt, quench and vibrations of the glass with PET-MAD, 6 runs (116 atoms): 2,142 to 3,039 s each on 4 vCPUs (AMD EPYC).", "r²SCAN relaxation of the glass in our DFT code, 6 runs (116 atoms): 229 to 1,131 s each on 16 vCPUs (AMD EPYC, Intel Xeon).", "levels of the glass in our DFT code, once with HSE06 and twice with dielectric-dependent PBE0, 6 runs (116 atoms): 370 to 496 s each on 16 vCPUs (AMD EPYC).", "melt and quench of the insulator on the channel with PET-MAD, 10 runs (293 atoms): 762 to 4,343 s each on 16 vCPUs (AMD EPYC, Intel Xeon).", "r²SCAN relaxation of the stack in our DFT code, 10 runs (383 atoms): 339 to 1,789 s each on 16 vCPUs (AMD EPYC, Intel Xeon)."]}